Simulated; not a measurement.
{"formula": "GaTe", "space_group": "C2/m", "property": "an insulator's quasiparticle gap, with spin–orbit coupling", "method": {"name": "G₀W₀ with spin–orbit coupling, starting from the crystal as relaxed in r²SCAN+rVV10", "program": "dft", "run_in": "G₀W₀ with spin–orbit coupling", "as_run": ["G₀W₀ from r²SCAN, by the DFT code, on the structure that r²SCAN+rVV10 relaxed in the DFT code, with the screening's full dependence on frequency and without phonons. Each band edge is then moved as spin–orbit coupling moves it in r²SCAN."], "by_quantity": ["band gap, least direct gap: G₀W₀ from r²SCAN, plus r²SCAN's shift by spin–orbit coupling"], "in_general": "One step of many-body perturbation theory corrects the band edges, usually r²SCAN's. With elements beyond Ni, each then moves as spin–orbit coupling moves it in r²SCAN. Excitons and phonons are left out. On 23 heavy-atom crystals it missed measured gaps by 0.2 eV on average and 0.9 at worst, mostly too wide. Beyond those, CsF's was 0.8 too narrow. Copper's filled d levels make gaps about 1 eV too narrow, probably partly because our basis is incomplete. The DFT code calculates the quasiparticle levels, and r²SCAN's with and without the coupling. Our own scripts extrapolate the first in plane waves and k-points, interpolate them onto the crystal's denser bands, and add the coupling's effect.", "caveats": ["No parameter was fitted to measurement, but r²SCAN is G₀W₀'s usual start here because it came nearest to measured gaps in tests, which may have included this crystal."]}, "notes": ["G₀W₀ from r²SCAN, by the DFT code, on the structure that r²SCAN+rVV10 relaxed in the DFT code, with the screening's full dependence on frequency and without phonons. Each band edge is then moved as spin–orbit coupling moves it in r²SCAN."], "caution": "Some of these results are doubtful; see the notes after them.", "structure": {"cell": {"a": 17.595, "b": 4.084, "c": 10.542, "beta": 105.27}, "sites": [["Ga", "4i", 0.0629, 0, 0.0825], ["Ga", "4i", 0.2604, 0, 0.6987], ["Ga", "4i", 0.3623, 0, 0.5829], ["Te", "4i", 0.0409, 0, 0.3254], ["Te", "4i", 0.3395, 0, 0.3248], ["Te", "4i", 0.345, 0, 0.9481]], "relaxed_in": "r²SCAN+rVV10", "starting_structure": "a measured one from the Crystallography Open Database"}, "values": {"band_gap_by_G₀W₀_plus_r²SCAN's_shift_by_spin–orbit_coupling_in_eV": 1.88, "least_direct_gap_by_G₀W₀_plus_r²SCAN's_shift_by_spin–orbit_coupling_in_eV": 1.9, "excess_of_the_least_direct_gap_over_the_band_gap_by_G₀W₀_plus_r²SCAN's_shift_by_spin–orbit_coupling_in_eV": 0.02}, "notes_on_the_results": {"notes": ["Band gap in G₀W₀, with spin–orbit coupling: 1.88 eV, indirect, from the zone-boundary point k = (1, 0, −0.5) to a point near k = (0.96, 0, −0.34). At their nearest, the two edges' k-points lie 0.10 Å⁻¹ apart. The least direct gap is 1.90 eV, at a point near k = (1, 0, −0.39). Here k is in the reciprocal axes of the conventional cell. Without the coupling the band gap is 1.93 eV. The steps and the error that follow are of that gap.", "In r²SCAN without rVV10, G₀W₀'s two edge states lie 1.34 eV apart. With bare exact exchange in place of r²SCAN's exchange and correlation they would lie 6.2 eV apart, so screening takes back 4.3 eV. The quasiparticles' weights Z are 0.78 at the top and 0.79 at the bottom.", "Convergence: 15 k-points, with the screening and the empty bands cut off at 100 eV, give an unconverged 1.90 eV. Extrapolating the mesh, from 10 and 15 points, changes that by +0.05 eV. Extrapolating the basis, by runs with harder PAW files and cutoffs of up to 260 eV on a coarser mesh, and by a remainder that is fitted to higher cutoffs in small cells, changes it by −0.03 eV. An edge lies between the mesh's points, where the correction is interpolated. The numerical error is about ±0.08 eV, mostly from the basis."], "on_the_method": {"caveats": ["An edge lies between the mesh's points, where the correction is interpolated. The numerical error is about ±0.08 eV, mostly from the basis."], "uncertainty_of_the_calculation": {"band gap": "0.08 eV"}}}, "run_times": {"this_calculation": ["G₀W₀@r²SCAN quasiparticle energies with their ground state, 4 runs (12 atoms): from 65 s (3 k-points, 1,004 bands, 105 eV screening cutoff) to 9.9 min (10 k-points, 917 bands, 100 eV screening cutoff) on 16 vCPUs (Intel Xeon), summing to 23 min.", "G₀W₀@r²SCAN quasiparticle energies with their ground state (12 atoms, 3 k-points, 917 bands, 100 eV screening cutoff): 2.6 min on 4 vCPUs (Intel Xeon).", "G₀W₀@r²SCAN quasiparticle energies with their ground state (12 atoms, 3 k-points, 3,590 bands, 260 eV screening cutoff): 7.0 min on 60 vCPUs (AMD EPYC).", "r²SCAN+rVV10 single point with band energies, 2 runs (12 atoms, 36 k-points): 26 s (bands at 3 k-points) and 37 s (bands at 8 k-points) on 4 vCPUs (Intel Xeon).", "r²SCAN single point, 2 runs (12 atoms): 17 s (36 k-points) and 28 s (120 k-points) on 4 vCPUs (Intel Xeon).", "r²SCAN single point with band energies (12 atoms, 36 k-points, bands at 63 k-points): 13 s on 16 vCPUs (Intel Xeon).", "r²SCAN single point with band energies, 4 runs (12 atoms, 36 k-points): from 15 s (bands at 3 k-points) to 25 s (bands at 22 k-points) on 4 vCPUs (Intel Xeon), summing to 85 s.", "r²SCAN+SOC single point with band energies (12 atoms, 36 k-points, with a search for the band edges over many further k-points): 9.1 min on 16 vCPUs (AMD EPYC).", "Together these used 16 vCPU-hours."]}}